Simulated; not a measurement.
{"kind": "a ferroelectric domain wall's energy and its barrier to moving", "material": "ZnO", "phase": "wurtzite (P6₃mc), whose non-polar parent has flat hexagonal layers. That phase is assumed, and needn't be the stable one, nor switch in practice", "condition": "a bulk crystal strained across its polar axis, by −3% in both directions, with c relaxed, as in a film", "wall": "180° wall on (10-10), the zigzag inversion boundary IDB*", "method": "Plane-wave PAW DFT at 0 K, with no applied field and no zero-point energy, in our DFT code, whose builds are named with the runs below. The main method is r²SCAN+rVV10, on whose forces the structures were relaxed. The periodic cell has 36 sites and two walls, and is 24 Å long. Its first two vectors are the single domain's, and its third was free, under that domain's own stress, so that the energies are enthalpies. The two domains were joined at a plane and relaxed, from 3 starts. The learned potential PET-MAD then relaxed 15 shaken or shifted copies of one wall, and found no other low form that passed our tests. The step is a climbing elastic band of 7 images, on which one wall moves by 2.71 Å to its next like place, everywhere at once. PET-MAD relaxed 4 starting paths, and DFT 1 of them, with steps that the potential proposed. All that was done again in r²SCAN and PBEsol, each from its own relaxed crystal. The values in LDA and HSE06 are single points on the main method's structures, stretched to each one's own lattice, which tend to agree better than separate relaxations would. Our DFT code's energies are on a 4×6×1 k-mesh through Γ, where the relaxations had it shifted, at a cutoff of 540 eV (510 in HSE06). Its search for lower electronic states was on for each of those points, which were closed shells, without spin. A real wall moves far more easily, by small nuclei and with the help of heat.", "numerical_checks": "In a few early wurtzites and PbTiO₃, VASP's wall energies and barriers on the same structures lay within 3% of these. In 19 walls a search three times as wide changed no energy by over 0.1%, and lowered no barrier by over 3.4 mJ/m² (7%). In short cells of 17 wurtzites and PbTiO₃ the RPA's wall energies lay 3 to 14% over r²SCAN's, and its barriers within 9%. In AgI, CuI and CuBr its energies were 25 to 290% higher, and its barriers up to 41%. In nine fluorites its energies lay within 3%, but for the Pbca wall's, which were about 10 mJ/m² (35 to 71%) lower, and its barriers were up to 54% higher. In longer cells GaN's values moved by under 1%, and the energy and barrier of PbTiO₃'s 90° wall by 1.5 and 11%.", "series": ["The 180° wall on (10-10), the zigzag inversion boundary IDB*, in bulk ZnO that is strained across its polar axis, changing the biaxial strain"], "lab_check": "No measured barrier or binding energy was found, nor any directly measured wall energy, so those are unchecked. The main method met five of six marks on walls' structure and gap, which were set beforehand. At GaN's (10-10) wall one domain's Ga layers lie 7.5 pm along c from the other's N layers, against a measured 8 ± 1 (7% less), and the wall expands by 4.7 pm, against 0 ± 4, which is the miss (1.7% of the planes' spacing; Labat et al., doi:10.1021/acsnano.5b03857). That plane is lower than (11-20), as is seen. The gap there is unchanged within 0.4%, where luminescence suggests a fall of 0.55% (arXiv:1607.04036). That met its mark only barely, so small changes of a gap shouldn't be trusted. In GaN with 31% Sc, the steps between facing columns are 2% larger for the metals, and 15% smaller for N, than those imaged in a film that its authors modelled at that share (arXiv:2312.08645).", "wall_energy_mJ_per_m2": {"r²SCAN+rVV10": 224.9, "r²SCAN": 202.3, "PBEsol": 194.4, "LDA": 226.3, "HSE06": 173.1}, "barrier_to_one_step_mJ_per_m2": {"r²SCAN+rVV10": 360.9, "r²SCAN": 349.0, "PBEsol": 343.4, "LDA": 384.9, "HSE06": 342.9}, "agreement": "The methods agree on the sign of the wall's energy, and span 24% of the largest value. The methods agree on the sign of the barrier, and span 11% of the largest value.", "frame": "The wall lies in the xy plane, with the domain A above it and B below, and a step moves it upwards, so that B grows. From the non-polar parent, A's cations are shifted against its anions towards +x, and B's towards −x, and at a 90° wall both towards +z as well. A row is a line of atoms along x.", "in_r²SCAN+rVV10": {"single_domain": {"lattice_Å": {"a": 3.129, "c": 5.355}, "tensile_stress_GPa": {"a": -6.8, "c": 0.0}, "change_of_polarisation_as_the_wall_passes_by_Berry_phases_µC_per_cm2": 198.0}, "expansion_across_the_wall_pm": 8, "offset_of_A's_cation_lattice_from_B's_along_x_and_y_pm": [79, 0], "rows_across_the_wall": {"columns": "element, height above the wall (Å), shift along x (Å) from the middle of its three anions in the basal plane and the two along c", "rows": ["Zn -4.5 -0.729", "Zn -3.6 -0.737", "Zn -1.8 -0.720", "Zn -0.9 -0.556", "Zn 0.9 0.556", "Zn 1.8 0.720", "Zn 3.6 0.737", "Zn 4.5 0.729", "Zn 6.3 0.730"]}, "bonds_and_charges": {"about": "An ion's neighbours are the counter-ions within 1.27 times the mean of its three shortest bonds.", "in_a_domain": {"Zn": {"ions_by_number_of_neighbours": {"4": 2}, "shortest_mean_longest_bond_Å": [1.948, 1.948, 1.949], "least_and_most_Bader_charge": [1.29, 1.29]}, "O": {"least_and_most_Bader_charge": [-1.29, -1.29]}}, "within_2.9_Å_of_the_wall": {"Zn": {"ions_by_number_of_neighbours": {"4": 4}, "shortest_mean_longest_bond_Å": [1.925, 1.943, 2.0], "least_and_most_Bader_charge": [1.29, 1.3]}, "O": {"least_and_most_Bader_charge": [-1.3, -1.29]}}, "the_same_at_the_top_of_the_step": {"Zn": {"ions_by_number_of_neighbours": {"3": 1, "4": 4}, "shortest_mean_longest_bond_Å": [1.888, 1.936, 2.082], "least_and_most_Bader_charge": [1.28, 1.3]}, "O": {"least_and_most_Bader_charge": [-1.3, -1.28]}}}, "step": {"wall's_area_in_the_cell_Å2": 16.8, "images'_energies_meV": [0, 18, 162, 315, 377, 336, 377, 120, 0], "share_of_the_step's_dipole_by_formal_charges": [0.0, 0.03, 0.13, 0.23, 0.34, 0.51, 0.66, 0.9, 1.0], "furthest_move": "Zn, by 0.74 Å", "order": "The cell's 2 moving rows go one after another.", "field_that_would_tilt_every_image_below_the_start_to_first_order_MV_per_cm": 25.0}}, "in_r²SCAN": {"lattice_Å": {"a": 3.139, "c": 5.366}, "tensile_stress_GPa": {"a": -7.0, "c": 0.0}, "change_of_polarisation_as_the_wall_passes_by_Berry_phases_µC_per_cm2": 196.0}, "in_PBEsol": {"lattice_Å": {"a": 3.133, "c": 5.367}, "tensile_stress_GPa": {"a": -6.7, "c": 0.0}, "change_of_polarisation_as_the_wall_passes_by_Berry_phases_µC_per_cm2": 197.4}, "band_edges": {"about": "On the k-mesh, with the potentials lined up in the middles of the domains.", "r²SCAN+rVV10": {"gap_of_a_single_domain_eV": 1.168, "gap_of_the_cell_with_walls_eV": 1.149, "shifts_of_its_valence_and_conduction_edges_eV": [0.07, 0.05]}, "HSE06": {"gap_of_a_single_domain_eV": 2.498, "gap_of_the_cell_with_walls_eV": 2.497, "shifts_of_its_valence_and_conduction_edges_eV": [0.05, 0.05]}}, "structure_in_r²SCAN+rVV10": {"about": "The atoms within 5.5 Å of the plane where the domains were joined, in Å.", "cell": [[5.355, 0.0, 0.0], [0.0, 3.129, 0.0], [-0.002, 1.567, 24.542]], "atoms": ["Zn -0.486 1.564 -4.543", "O 2.921 1.565 -4.547", "Zn 2.187 0.000 -3.654", "O 0.243 0.000 -3.645", "Zn -0.474 0.000 -1.825", "O 2.934 0.000 -1.845", "Zn 2.235 1.564 -0.969", "O 0.235 1.564 -0.955", "Zn 0.266 1.565 0.984", "O 2.266 1.565 0.970", "Zn 2.975 3.130 1.841", "O -0.433 3.130 1.860", "Zn 0.314 3.130 3.669", "O 2.257 3.130 3.661", "Zn 2.985 1.565 4.560", "O -0.421 1.565 4.563"]}, "run_times": ["r²SCAN+rVV10 relaxation of the unit cell in our DFT code, with starts or steps proposed by the learned potential PET-MAD, and its Berry phases, 2 runs (4 atoms): 22 to 23 s each on 8 vCPUs (AMD EPYC).", "r²SCAN+rVV10 relaxations and elastic bands of a clean wall in our DFT code, with starts or steps proposed by the learned potential PET-MAD (36 atoms): 316 s on 8 vCPUs (AMD EPYC).", "r²SCAN+rVV10 single points in our DFT code, with a search for lower electronic states (36 atoms): 38 s on 8 vCPUs (AMD EPYC).", "LDA relaxation of the unit cell in our DFT code, with starts or steps proposed by the learned potential PET-MAD, and its Berry phases, 2 runs (4 atoms): 22 to 41 s each on 8 vCPUs (AMD EPYC).", "LDA single points in our DFT code, with a search for lower electronic states (36 atoms): 26 s on 8 vCPUs (AMD EPYC).", "HSE06 relaxation of the unit cell in our DFT code, with starts or steps proposed by the learned potential PET-MAD, 2 runs (4 atoms): 25 to 36 s each on 8 vCPUs (AMD EPYC).", "HSE06 single points in our DFT code, with a search for lower electronic states (36 atoms): 24 s on one H200.", "r²SCAN relaxation of the unit cell in our DFT code, with starts or steps proposed by the learned potential PET-MAD, and its Berry phases, 2 runs (4 atoms): 23 s each on 8 vCPUs (AMD EPYC).", "r²SCAN relaxations and elastic bands of a clean wall in our DFT code, with starts or steps proposed by the learned potential PET-MAD (36 atoms): 274 s on 8 vCPUs (AMD EPYC).", "r²SCAN single points in our DFT code, with a search for lower electronic states (36 atoms): 33 s on 8 vCPUs (AMD EPYC).", "PBEsol relaxation of the unit cell in our DFT code, with starts or steps proposed by the learned potential PET-MAD, and its Berry phases, 2 runs (4 atoms): 19 to 30 s each on 8 vCPUs (AMD EPYC).", "PBEsol relaxations and elastic bands of a clean wall in our DFT code, with starts or steps proposed by the learned potential PET-MAD (36 atoms): 233 s on 8 vCPUs (AMD EPYC).", "PBEsol single points in our DFT code, with a search for lower electronic states (36 atoms): 27 s on 8 vCPUs (AMD EPYC)."]}